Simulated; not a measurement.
{"formula": "C8H9BO5", "space_group": "P-1", "property": "effective masses", "method": {"name": "r²SCAN+rVV10 without spin–orbit coupling or phonons, as the bare bands' conductivity masses, averaged over each edge's carriers at 300 K", "program": "The DFT code and BoltzTraP2 26.3.1"}, "notes": ["A carrier's mass is the harmonic mean over directions.", "The distance to the next band is the least at one k-point, among the states within 0.1 eV of the edge.", "Values are capped at 50 mₑ. A heavier mass is only rough, and the interpolation's noise can make it far too light.", "Coordinates of k are in the reciprocal axes of the conventional cell.", "The remaining notes are on the crystal's structure and ground state.", "In a crystal of molecules, the gap in r²SCAN+rVV10 was typically 35 to 45% narrower than by G₀W₀ in our tests."], "structure": {"cell": {"a": 4.736, "b": 7.699, "c": 11.956, "alpha": 78.89, "beta": 77.89, "gamma": 76.73}, "sites": [["C", "2i", 0.0698, 0.1325, 0.3411], ["C", "2i", 0.0916, 0.9967, 0.8007], ["C", "2i", 0.1045, 0.8514, 0.743], ["C", "2i", 0.0991, 0.84, 0.2287], ["C", "2i", 0.1652, 0.5731, 0.8655], ["C", "2i", 0.2582, 0.9672, 0.3669], ["C", "2i", 0.268, 0.9937, 0.8897], ["C", "2i", 0.2725, 0.8216, 0.3116], ["H", "2i", 0.0429, 0.4503, 0.1489], ["H", "2i", 0.1056, 0.7284, 0.1847], ["H", "2i", 0.1271, 0.6344, 0.9437], ["H", "2i", 0.2421, 0.3822, 0.5118], ["H", "2i", 0.3149, 0.5836, 0.6325], ["H", "2i", 0.323, 0.4459, 0.8734], ["H", "2i", 0.3955, 0.9521, 0.4315], ["H", "2i", 0.4198, 0.6948, 0.3332], ["H", "2i", 0.4272, 0.1364, 0.0271], ["B", "2i", 0.0591, 0.2913, 0.4078], ["O", "2i", 0.1735, 0.5635, 0.5902], ["O", "2i", 0.2334, 0.1275, 0.9382], ["O", "2i", 0.2797, 0.2844, 0.4655], ["O", "2i", 0.2902, 0.6883, 0.7674], ["O", "2i", 0.4599, 0.846, 0.9139]], "relaxed_in": "r²SCAN+rVV10", "starting_structure": "a measured one from the Crystallography Open Database"}, "values": {"electron_mass_mₑ": 4.9, "electron_masses_by_direction_mₑ": {"at 3° from a": 2.1, "at 10° from the normal to the ab plane": 11, "normal to the ac plane": 20}, "electron_density_of_states_mass_mₑ": 5.7, "effective_density_of_conduction_states_at_300_K_per_cm3": 3.4e+20, "conduction_bottom_at": "zone-boundary point k = (0.5, 0, 0)", "distance_to_the_next_conduction_band_eV": 0.04, "hole_mass_mₑ": 3.3, "hole_masses_by_direction_mₑ": {"along a": 1.2, "at 9° from the normal to the ab plane": 16, "normal to the ac plane": "over 50"}, "hole_density_of_states_mass_mₑ": 5.3, "effective_density_of_valence_states_at_300_K_per_cm3": 3e+20, "valence_top_at": "zone-boundary point k = (0.5, 0.5, 0.5)", "distance_to_the_next_valence_band_eV": 0.02}, "ground_state": {"method": "r²SCAN+rVV10", "program": "dft", "energy_above_hull_meV_per_atom": 217, "magnetic_order": "none"}, "notes_on_the_results": {"notes": ["Holes, whose edge lies at the zone-boundary point k = (0.5, 0.5, 0.5): 1.19 mₑ along a, 16.0 at 9° from the normal to the ab plane and 98 normal to the ac plane, with a harmonic mean of 3.30. Their density-of-states mass, with all bands and valleys, is 5.28 mₑ. At the edge's own wavevector, the next band lies 0.05 eV lower. Among the states within 0.1 eV of the edge, that vertical distance falls to about 0.02 eV."], "on_the_method": {"known_error": "We have no test on crystals of molecules or on bands as narrow as its electrons' and holes', whose masses depend strongly on the functional, and whose real carriers often hop as small polarons."}}, "run_times": {"this_property": ["r²SCAN+rVV10 single point with band energies, 5 runs (46 atoms, 24 k-points): from 11 s (bands at 71 k-points) to 35 s (bands at 320 k-points) on 16 vCPUs, summing to 2.0 min.", "BoltzTraP2, band interpolation and Boltzmann transport (46 atoms, 6 bands, 592 irreducible k-points): 8 s on 4 vCPUs (AMD EPYC).", "Together these used 33 vCPU-minutes."]}}